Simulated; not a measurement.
{"formula": "Sb2Se3", "space_group": "Pnma", "property": "a dopant's or impurity's charge states, levels and formation energy", "of": {"defect": "Br on Se's site", "site": ["Se", "4c", 0.2104, 0.25, 0.3061]}, "series": ["Guests on Se's site in Sb2Se3 (Pnma)", "Br on Se's site in different crystals"], "results": {"r²SCAN+rVV10": {"method": {"name": "r²SCAN+rVV10 supercell at one k-point, searched from several starting structures in PBEsol, corrected for its size, and set against HSE06's band edges, with the energies of the states that are stable or nearly so from a larger supercell of 120 atoms at four k-points", "program": "VASP 6.6.1 for the supercells and the alignment of the band edges, and our DFT code for the host's permittivities, gap in HSE06 and competing phases, with our own scripts for the search, the relaxations and the size correction", "known_error": "As it's run here, 16 levels of single donors were 0.12 eV from measured ones on average, or 39% of their mean depth. It gave no value for 4 more, which may be the harder ones. The tests of the method as it's run here weren't blind: the calculation, and our rules for which values count, were refined after results on those cases had been seen, though nothing was fitted to them. With earlier builds and no larger supercell, a blind test missed our pass mark on 20 donors, whose depths were 0.15 eV from measured ones on average (75% of the mean depth). Formation energies were checked only for 8 interstitial 3d metals in Si, and were 0.43 eV (16%) from measured ones on average, and mostly too low.", "formation_energies": "They are VASP's, all lowered by 0.01 eV, which is our DFT code's difference from it on single points at a charge of +1, each with its own elements. That is because VASP's PAW files here are lighter."}, "values": {"host_band_gap_in_HSE06_eV": 1.41, "stable_charges": [1, -1], "transition_levels": [{"charges": "+1/-1", "above_valence_band_eV": 1.19, "below_conduction_band_eV": 0.22}], "formation_energy_with_fermi_level_at_valence_band_top_eV": {"+1": -0.49, "-1": 1.89}, "formation_energy_with_fermi_level_in_mid_gap_eV": 0.21, "growth_for_these_energies": {"favours_the_defect": "most", "chemical_potentials_from_elements_at_0_K_eV": {"Br": -1.08, "Se": -0.48}, "in_equilibrium_with": ["Br₂ gas at 1000 K and 1 bar", "elemental Sb"]}}, "bader_charges": {"method": "Bader's partition of r²SCAN+rVV10's density in our DFT code, on VASP's structures and spins, in units of e. They are usually much smaller than formal charges.", "by_the_cell's_charge": {"+1": {"guest": -0.53, "atom_that_it_replaces": -0.64, "nearest_neighbours": [{"element": "Sb", "count": 3, "mean_charge": 1.06, "in_the_perfect_crystal": 1.01}]}, "−1": {"guest": -0.56, "atom_that_it_replaces": -0.64, "nearest_neighbours": [{"element": "Sb", "count": 2, "mean_charge": 1.02, "in_the_perfect_crystal": 1.01}, {"element": "Se", "count": 1, "mean_charge": -0.66, "in_the_perfect_crystal": -0.68}]}}}, "second_code": {"method": "Our DFT code repeated the stable states in r²SCAN+rVV10 as single points on VASP's structures and spins, with its own PAW files and its own energies of the elements. It then searched each for a lower electronic state, with the spin free and the atoms held. The structures, the band edges, any change in a larger supercell and any hydrogen-like estimate are taken from the first calculation, so those aren't checked.", "levels_above_valence_band": {"(+1/−1)": {"VASP_eV": 1.19, "dft_eV": 1.21, "difference_as_percent_of_the_gap": 1.3}}, "formation_energy_from_the_elements_in_mid_gap": {"VASP_eV": -0.38, "dft_eV": -0.39, "difference_as_percent": -2.4}, "search_by_charge": {"+1": "It found no state more than 0.05 eV lower.", "−1": "It found no state more than 0.05 eV lower."}}}, "HSE06": {"method": {"name": "HSE06 supercell at one k-point, with the atoms relaxed from where r²SCAN+rVV10 left them after a search in PBEsol, and corrected for its size, with r²SCAN+rVV10's changes of energy in a larger supercell of 120 atoms at four k-points", "program": "Our DFT code, after the semilocal runs in VASP 6.6.1, with our own scripts for the search, the relaxations and the size correction", "known_error": "As it's run here, 19 levels of single donors were 0.10 eV from measured ones on average, or 32% of their mean depth. It gave no value for 1 more, which may be the harder ones. The tests of the method as it's run here weren't blind: the calculation, and our rules for which values count, were refined after results on those cases had been seen, though nothing was fitted to them. With an earlier build of VASP, no larger supercell and the atoms held, a blind test missed our pass mark on 20 donors, whose depths were 0.13 eV from measured ones on average (59% of the mean depth)."}, "values": {"host_band_gap_eV": 1.44, "stable_charges": [1, -1], "transition_levels": [{"charges": "+1/-1", "above_valence_band_eV": 1.25, "below_conduction_band_eV": 0.19}]}}, "DD-RSH-CAM": {"method": {"name": "DD-RSH-CAM supercell at one k-point, with the atoms relaxed from where r²SCAN+rVV10 left them after a search in PBEsol, and corrected for its size, with r²SCAN+rVV10's changes of energy in a larger supercell of 120 atoms at four k-points", "program": "Our DFT code, after the semilocal runs in VASP 6.6.1, with our own scripts for the search, the relaxations and the size correction", "known_error": "As it's run here, 20 levels of single donors were 0.15 eV from measured ones on average, or 50% of their mean depth, and mostly too deep. The tests of the method as it's run here weren't blind: the calculation, and our rules for which values count, were refined after results on those cases had been seen, though nothing was fitted to them. With an earlier build of VASP, no larger supercell and the atoms held, a blind test missed our pass mark on 17 donors, whose depths were 0.19 eV from measured ones on average (79% of the mean depth)."}, "values": {"host_band_gap_eV": 1.37, "stable_charges": [1, -1], "transition_levels": [{"charges": "+1/-1", "above_valence_band_eV": 1.2, "below_conduction_band_eV": 0.17}]}}}, "agreement": "The functionals r²SCAN+rVV10, HSE06 and DD-RSH-CAM agree that this defect can turn positive (a donor level) or negative (an acceptor level), and that it is stable at a charge of +1 and −1. A level counts here however deep it is, and needn't dope the crystal. The one level that can be compared is (+1/−1): r²SCAN+rVV10, HSE06 and DD-RSH-CAM put it 84%, 87% and 88% of the way up their gaps, and differ by 4% of the gap. These results aren't independent: the hybrids start from r²SCAN+rVV10's structures and spins, or from each other's, and try no other charge, and r²SCAN+rVV10 takes HSE06's band edges.", "formation_energy_from_the_elements_in_mid_gap": {"about": "The guest comes from its element at 0 K, and any atom that it replaces returns to its own, so no compound limits their chemical potentials. The Fermi level is in the middle of HSE06's gap, and each method has its own lowest charge there. The elements have r²SCAN's structures and magnetic orders in each method, but for weak moments and moves worth under 0.05 eV, and any change that r²SCAN found in a larger supercell is added in each. Unless it's noted otherwise, the r²SCAN and rev-vdW-DF2 values are VASP's, shifted by our DFT code's difference from it on single points in r²SCAN. The HSE06 value comes from the same code and supercells as its levels, with no dispersion forces. The rev-vdW-DF2 value comes from single points in VASP on r²SCAN's structures and spins, at each charge within 0.5 eV of the lowest in r²SCAN. HSE06's and rev-vdW-DF2's formation energies haven't been checked against measurements.", "r²SCAN+rVV10": {"program": "VASP, shifted towards our DFT code", "charge": 1, "energy_eV": -0.39}, "HSE06": {"program": "our DFT code", "charge": 1, "energy_eV": -0.35, "by_charge_with_fermi_level_at_valence_band_top_eV": {"+1": -1.08, "−1": 1.43}}, "rev-vdW-DF2": {"program": "VASP, shifted towards our DFT code", "charge": 1, "energy_eV": -0.4}, "agreement": {"on_the_sign": "they agree", "spread_eV": 0.05, "spread_as_percent_of_the_mean_size": 13}}, "explaining_quantities": {"about": "These are for the first supercell, and the charges that came out stable, except those whose energy is only an estimate. Each functional relaxes from the last one's structure, and stops once it's predicted to gain under 8 meV more (16 in r²SCAN, after its first step), so distances may be a few hundredths of an Å off its own minimum, or still the last one's. One k-point can split bonds that should be equal, by as much as 6% for a soft centre in a narrow gap, and so a splitting of that size doesn't show a real distortion. A guest's move off its site may be false too. Orbitals are Kohn–Sham ones at the supercell's one k-point, which misses the band edges, and count from that functional's own valence-band top with no correction for the cell's charge, so they aren't transition levels. The nearest atoms needn't all be bonded.", "host_band_edges_on_r²SCAN+rVV10's_structure_with_the_mean_potentials_aligned": {"r²SCAN+rVV10": {"valence_band_top_eV": 0.0, "conduction_band_bottom_eV": 1.09}, "HSE06": {"valence_band_top_eV": -0.21, "conduction_band_bottom_eV": 1.21}}, "host_static_permittivity_in_r²SCAN_principal_values": [12.8, 101.4, 108.6], "r²SCAN+rVV10": {"moments_and_shares": "within VASP's atomic spheres", "nearest_atoms_of_the_replaced_atom_Å": {"Sb": [2.67, 2.8, 2.8]}, "by_charge": {"+1": {"no_atom_moved_in_this_functional": true, "nearest_atoms_Å": {"Sb": [2.91, 3.03, 3.06], "Se": [3.56, 3.61]}, "guest_off_its_site_Å": 0.1, "largest_move_of_a_host_atom_Å": 0.34, "the_cell's_moment_μB": 0, "highest_filled_orbital": {"eV": -0.1, "percent_on_the_guest": 0}, "lowest_empty_orbital": {"eV": 1.29, "percent_on_the_guest": 1}}, "-1": {"nearest_atoms_Å": {"Sb": [2.94, 3.03, 3.62], "Se": [3.55]}, "guest_off_its_site_Å": 0.1, "largest_move_of_a_host_atom_Å": 1.06, "the_cell's_moment_μB": 0, "highest_filled_orbital": {"eV": 0.29, "percent_on_the_guest": 1}, "lowest_empty_orbital": {"eV": 1.34, "percent_on_the_guest": 1}}}}, "HSE06": {"moments_and_shares": "Hirshfeld's and Voronoi's, in our DFT code", "nearest_atoms_of_the_replaced_atom_Å": {"Sb": [2.64, 2.78, 2.79]}, "by_charge": {"+1": {"nearest_atoms_Å": {"Sb": [2.89, 3.03, 3.06], "Se": [3.56]}, "guest_off_its_site_Å": 0.11, "largest_move_of_a_host_atom_Å": 0.33, "the_cell's_moment_μB": 0, "highest_filled_orbital": {"eV": -0.11, "percent_on_the_guest": 0}, "lowest_empty_orbital": {"eV": 1.73, "percent_on_the_guest": 1}}, "-1": {"nearest_atoms_Å": {"Sb": [2.85, 3.12], "Se": [3.55]}, "guest_off_its_site_Å": 0.14, "largest_move_of_a_host_atom_Å": 1.04, "the_cell's_moment_μB": 0, "highest_filled_orbital": {"eV": 0.22, "percent_on_the_guest": 1}, "lowest_empty_orbital": {"eV": 1.76, "percent_on_the_guest": 1}}}}, "DD-RSH-CAM": {"moments_and_shares": "Hirshfeld's and Voronoi's, in our DFT code", "nearest_atoms_of_the_replaced_atom_Å": {"Sb": [2.66, 2.78, 2.79]}, "by_charge": {"+1": {"nearest_atoms_Å": {"Sb": [2.9, 3.03, 3.06], "Se": [3.56, 3.61]}, "guest_off_its_site_Å": 0.11, "largest_move_of_a_host_atom_Å": 0.35, "the_cell's_moment_μB": 0, "highest_filled_orbital": {"eV": -0.11, "percent_on_the_guest": 0}, "lowest_empty_orbital": {"eV": 1.63, "percent_on_the_guest": 1}}, "-1": {"nearest_atoms_Å": {"Sb": [2.86, 3.1], "Se": [3.56]}, "guest_off_its_site_Å": 0.13, "largest_move_of_a_host_atom_Å": 1.01, "the_cell's_moment_μB": 0, "highest_filled_orbital": {"eV": 0.27, "percent_on_the_guest": 1}, "lowest_empty_orbital": {"eV": 1.69, "percent_on_the_guest": 1}}}}}, "structure": {"host": {"relaxed_in": "r²SCAN+rVV10", "relaxed_by": "our DFT code", "cell": {"a": 12.011, "b": 3.989, "c": 11.609}, "sites": [["Sb", "4c", 0.0304, 0.25, 0.171], ["Sb", "4c", 0.3552, 0.25, 0.9615], ["Se", "4c", 0.0531, 0.25, 0.6286], ["Se", "4c", 0.2104, 0.25, 0.3061], ["Se", "4c", 0.3721, 0.25, 0.5542]], "starting_structure": "a measured one from the Crystallography Open Database"}, "defect_in_r²SCAN+rVV10": {"supercell_vectors_Å": [[0.0, 0.0, -11.609], [0.0, -11.966, 0.0], [-12.011, 0.0, 0.0]], "the_16_nearest_atoms_from_the_guest_by_charge_Å": {"+1": [["Sb", -2.31, -0.01, -1.77], ["Sb", -0.81, -2.1, 2.02], ["Sb", -0.83, 2.12, 2.04], ["Se", 1.97, -0.02, 2.96], ["Se", -0.98, 1.99, -2.85], ["Se", -1.0, -2.03, -2.88], ["Se", -3.14, -1.94, 0.88], ["Se", -3.15, 2.01, 0.89], ["Sb", 3.9, 0.05, 0.4], ["Se", -0.01, -3.97, 0.08], ["Se", -0.01, 3.98, 0.09], ["Se", 2.86, -1.97, -1.95], ["Se", 2.86, 2.01, -1.94], ["Sb", 1.75, 0.0, -3.9], ["Se", -1.87, 0.02, 3.87], ["Sb", -2.21, 3.96, -1.44]], "-1": [["Sb", -0.79, -2.12, 1.88], ["Sb", -0.88, 2.17, 1.92], ["Se", 1.96, 0.02, 2.96], ["Sb", -3.02, -0.59, -1.91], ["Se", -0.99, -1.94, -3.01], ["Sb", 3.71, 0.08, 0.5], ["Se", -1.01, 2.09, -3.02], ["Se", -3.21, -1.91, 0.98], ["Se", -3.23, 1.98, 0.88], ["Se", -0.18, -3.91, -0.02], ["Se", 2.77, -1.96, -2.01], ["Se", 2.73, 2.03, -2.03], ["Se", -0.08, 4.0, 0.0], ["Sb", 1.68, 0.01, -3.93], ["Se", -1.94, 0.05, 3.93], ["Sb", -2.25, 3.95, -1.75]]}}}, "notes": {"on all the methods": ["Charges from +1 to −1 were calculated, in a supercell of 60 atoms whose images lie 11.6 Å apart. There, at one mean-value k-point, away from Γ, VASP relaxed 52 defect structures with PBEsol, and then, with r²SCAN+rVV10, the best at each charge that the defect held. A relaxation stops, often at its first step in the second functional, once it is predicted to gain under 4 meV more in the first or 8 meV in the second (16 after its first step), and that gain is counted. One that runs out of steps may have up to 50 meV left. The size correction (after Kumagai and Oba) uses a static permittivity of 13 to 109 by axis. Of the structures in PBEsol, 16 began from random distortions on the reported site, at charges of +1 and −1. Where PBEsol left other forms near the best there, the lowest few were relaxed in r²SCAN+rVV10 too. Last, two in PBEsol began from the best structure of a nearby charge. That stage found no clearly lower state that is counted. Since the first supercell's size can decide between close structures, one more of them, at a charge of −1, was relaxed in r²SCAN+rVV10 in a larger one too. No clearly lower state came of that. Each of three sites of Se had its own search through the charges. The numbers here are for the site Se2, on which the defect costs least in r²SCAN+rVV10, to within 0.05 eV, at a charge of −1.", "At a charge of −1 the extra electrons spread widely from each of the search's usual starting structures that settled in PBEsol, whose conduction band lies too low. So four distorted starting structures were relaxed again at a k-point where that band lies 0.26 eV higher. The lowest structure that kept those electrons localised was relaxed in r²SCAN+rVV10 at the usual k-point, and kept them there too.", "The levels on the other sites are only for information, and are from r²SCAN+rVV10's energies in the first supercell, counted from HSE06's valence-band top. On Se3 it costs 0.01 eV less in mid-gap, and has (+1/−1) at 1.22 eV. On Se1 it costs 0.21 eV more in mid-gap, and has (+1/0) shallow, under 0.01 eV from the conduction-band bottom by a hydrogen-like model, though that isn't settled. On Se1 the levels aren't settled, since at a charge of −1 a rearrangement reached the far half of the cell. Started from the same rearrangement, the perfect supercell gains nothing that matters in PBEsol, so the rearrangement is the defect's own, and reaches too far for this cell. So a lower state on another site may have been missed.", "Only the nearest neighbours are listed, so longer bonds may be left out.", "An element's sites are numbered in the order in which the structure lists them.", "Every value leaves out spin–orbit coupling, which in r²SCAN+rVV10 narrows the host's gap by 0.09 eV (8%).", "The host was relaxed with its symmetry kept. On a coarser k-mesh that both codes took, VASP's gap with the supercell's PAW files differs from our DFT code's in HSE06 by −0.030 eV (−2.1%), and in DD-RSH-CAM by −0.054 eV (−4.0%). The conduction-band bottom is set by our DFT code's gap, so depths below it from VASP's cells would change by as much against VASP's own.", "DD-RSH-CAM's share of exact exchange comes from the electronic permittivity in r²SCAN, and wasn't made self-consistent. Fitted to the screening in the random-phase approximation on r²SCAN's bands, its inverse range is 1.19 Å⁻¹.", "The search can still miss a lower structure. In 91 settled defects of a random sample, twelve further random starting structures at each charge that they held lowered the least energy at some Fermi level by over 0.1 eV in 11, in r²SCAN's first supercell. The median of those falls was 0.4 eV (17% of the gap), and the largest 1.9 eV. Counting unstable charges too, 27 of 424 states fell by over 0.1 eV. This record's values include no such further random structures.", "To scale any error here, 0.1 eV is 7.1% of this crystal's gap in HSE06. The tests and other runs of ours that the methods' notes cite mostly used earlier builds of the programs."], "on r²SCAN+rVV10": ["Aligned by the mean electrostatic potential, HSE06's valence-band top lies 0.21 eV below r²SCAN+rVV10's, and its conduction-band bottom 0.12 eV above r²SCAN+rVV10's, whose gap is 1.09 eV with the supercell's settings. Unless it is said below, a deep level stays put while those edges move, so its depth changes by that edge's shift.", "With r²SCAN+rVV10, VASP also relaxed the states that are stable or nearly so in a larger supercell, of 120 atoms whose images lie 16.7 Å apart, and corrected them likewise. That changed their energies by 0.00 eV at +1 and −0.02 eV at −1. In that cell they and the perfect crystal were last relaxed with four k-points in place of one, which by itself changed their energies by up to 0.01 eV. The results include those changes, while the structures are the first cell's. Any other charge takes the change of the nearest one that was repeated. Counting from the valence-band top, the first cell alone gave (+1/−1) at 1.20 eV.", "The level (+1/−1) takes more than one electron at once (negative U), and there the charge 0 lies 0.22 eV higher by a hydrogen-like estimate.", "At a charge of +1, it has 3 Sb at 2.91 to 3.06 Å, where Se had 3 Sb at 2.67 to 2.80 Å. At a charge of −1, it has 2 Sb at 2.94 to 3.03 Å and 1 Se at 3.55 Å, where Se had 3 Sb at 2.67 to 2.80 Å and 1 Se at 3.47 Å (of which 1 Sb is now 3.62 Å away), and one Sb atom has moved 1.1 Å away from the defect's site.", "Br₂ is taken as no richer than at 1000 K and 1 bar, and all else is at 0 K. With the Fermi level less than 0.49 eV above the valence-band top its energy is below zero, so it would form until it had pushed the Fermi level back.", "The chemical potentials rest on energies at 0 K in r²SCAN+rVV10, by our DFT code, of the elements, the host and any competing phases, each relaxed within its symmetry and searched for lower magnetic states in small cells. Those phases were picked from lists of known and predicted crystals by earlier calculations and learned potentials' estimates, so one may have been missed. Unmeasured cells that seem to be only the host with a little of the guest weren't counted."], "on HSE06": ["Our DFT code then relaxed the perfect cell and two of the defect's structures in HSE06, on the same lattice but without dispersion forces. The perfect cell's atoms moved by up to 0.03 Å, which gained 0.14 eV, and the defect's structures were given the same moves beforehand. The valence-band top and the gap of 1.44 eV are HSE06's by our DFT code for the crystal's own cell, whose atoms were relaxed likewise, but on a k-mesh and with its symmetry kept. That widened the gap by 0.03 eV.", "At each structure's end our DFT code searched for a lower electronic state, with the net spin free. The atoms were held in that search, so it can miss a state that is lower only once they have moved. For the states that count it found none more than 0.03 eV lower.", "With r²SCAN+rVV10, VASP also relaxed the states that are stable or nearly so in a larger supercell, of 120 atoms whose images lie 16.7 Å apart, and corrected them likewise. That changed their energies by 0.00 eV at +1 and −0.02 eV at −1. In that cell they and the perfect crystal were last relaxed with four k-points in place of one, which by itself changed their energies by up to 0.01 eV. HSE06 wasn't run in that cell, and its energies at those charges are given the same changes. Any other charge takes the change of the nearest one that was repeated.", "As the Fermi level rises through the gap, the defect's charge goes from +1 to −1. (+1/−1) lies 1.25 eV above the valence-band top and 0.19 eV below the conduction-band bottom. It takes more than one electron at once (negative U), and there the charge 0 lies 0.19 eV higher by a hydrogen-like estimate.", "Counting from the valence-band top, the study from r²SCAN+rVV10's energies, in HSE06's gap of 1.41 eV on r²SCAN's structure, has (+1/−1) at 1.19 eV.", "At a charge of +1, it has 3 Sb at 2.89 to 3.06 Å, where Se had 3 Sb at 2.64 to 2.79 Å. At a charge of −1, it has 2 Sb at 2.85 to 3.12 Å, where Se had 3 Sb at 2.64 to 2.79 Å (of which 1 Sb is now 3.61 Å away), and 2 Sb atoms have moved 0.9 to 1.0 Å off their sites.", "The defect's own relaxation in HSE06 gained 0.01 eV at +1 and 0.09 eV at −1."], "on DD-RSH-CAM": ["Our DFT code then relaxed the perfect cell and two of the defect's structures in DD-RSH-CAM, on the same lattice but without dispersion forces. The perfect cell's atoms moved by up to 0.03 Å, which gained 0.07 eV, and the defect's structures were given the same moves beforehand. The valence-band top and the gap of 1.37 eV are DD-RSH-CAM's by our DFT code for the crystal's own cell, whose atoms were relaxed likewise, but on a k-mesh and with its symmetry kept. That widened the gap by 0.02 eV. DD-RSH-CAM's share of exact exchange falls from 100% at short range to 7% at long range, which is the inverse of the crystal's electronic permittivity, and is half way between at 0.4 Å.", "At each structure's end our DFT code searched for a lower electronic state, with the net spin free. The atoms were held in that search, so it can miss a state that is lower only once they have moved. For the states that count it found none more than 0.03 eV lower.", "With r²SCAN+rVV10, VASP also relaxed the states that are stable or nearly so in a larger supercell, of 120 atoms whose images lie 16.7 Å apart, and corrected them likewise. That changed their energies by 0.00 eV at +1 and −0.02 eV at −1. In that cell they and the perfect crystal were last relaxed with four k-points in place of one, which by itself changed their energies by up to 0.01 eV. DD-RSH-CAM wasn't run in that cell, and its energies at those charges are given the same changes. Any other charge takes the change of the nearest one that was repeated.", "As the Fermi level rises through the gap, the defect's charge goes from +1 to −1. (+1/−1) lies 1.20 eV above the valence-band top and 0.17 eV below the conduction-band bottom. It takes more than one electron at once (negative U), and there the charge 0 lies 0.17 eV higher by a hydrogen-like estimate.", "Counting from the valence-band top, the study from r²SCAN+rVV10's energies, in HSE06's gap of 1.4 eV, has (+1/−1) at 1.19 eV. That puts (+1/−1) 0.22 eV below HSE06's conduction-band bottom.", "At a charge of +1, it has 3 Sb at 2.90 to 3.06 Å, where Se had 3 Sb at 2.65 to 2.79 Å. At a charge of −1, it has 2 Sb at 2.86 to 3.10 Å, where Se had 3 Sb at 2.65 to 2.79 Å (of which 1 Sb is now 3.58 Å away), and 2 Sb atoms have moved 0.9 to 1.0 Å off their sites.", "The defect's own relaxation in DD-RSH-CAM gained 0.01 eV at +1 and 0.07 eV at −1."]}, "run_times": ["HSE06 single point, with a search for lower states, in our DFT code (60 atoms): 223 s on 8 vCPUs (AMD EPYC).", "HSE06 relaxation, with a search for lower states, in our DFT code, 3 runs (60 atoms): 258 to 880 s each on 8 vCPUs (AMD EPYC, Intel Xeon).", "HSE06 band edges of the host in our DFT code (20 atoms): 21 s on 16 vCPUs (AMD EPYC).", "HSE06 relaxation of the host's own cell in our DFT code (20 atoms): 90 s on 8 vCPUs (AMD EPYC).", "HSE06 band edges of the host in our DFT code (20 atoms): 42 s on 8 vCPUs (Intel Xeon).", "DD-RSH-CAM single point, with a search for lower states, in our DFT code (60 atoms): 271 s on 8 vCPUs (AMD EPYC).", "DD-RSH-CAM relaxation, with a search for lower states, in our DFT code, 3 runs (60 atoms): 269 to 1,123 s each on 8 vCPUs (AMD EPYC, Intel Xeon).", "DD-RSH-CAM band edges of the host in our DFT code (20 atoms): 33 s on 16 vCPUs (AMD EPYC).", "DD-RSH-CAM relaxation of the host's own cell in our DFT code (20 atoms): 147 s on 8 vCPUs (AMD EPYC).", "DD-RSH-CAM band edges of the host in our DFT code (20 atoms): 92 s on 8 vCPUs (AMD EPYC).", "HSE06 single point of a reference in our DFT code, 2 runs (3 to 4 atoms): 9 to 17 s each on 8 vCPUs (AMD EPYC).", "r²SCAN+rVV10 single point, with a search for lower states, in our DFT code, 3 runs (60 atoms): 104 to 127 s each on 8 vCPUs (AMD EPYC, Intel Xeon).", "r²SCAN+rVV10 single point of a reference in our DFT code, 2 runs (3 to 4 atoms): 3 s each on 8 vCPUs (AMD EPYC)."]}